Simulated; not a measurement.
{"formula": "C12H12CdCl2N2O2", "space_group": "P-1", "property": "spin–orbit splittings at the band edges", "method": {"name": "r²SCAN with spin–orbit coupling", "program": "dft", "known_error": "In our tests on 11 semiconductors with no atom heavier than tellurium, r²SCAN's split-off energies were typically 5% under the measured ones (in Carrier and Wei, arXiv:cond-mat/0403409), while its gaps are usually too narrow, and its spin splittings have had only one test against measurement (Sakano et al., arXiv:1205.3005)."}, "notes": ["The bands, and so the gap, were made self-consistent with spin–orbit coupling, with no atom moved.", "The crystal has an inversion, which with time reversal keeps every level twofold, so no band's spins are split.", "Coordinates of k are in the reciprocal axes of the conventional cell.", "The remaining notes are on the crystal's structure and ground state.", "The gap in r²SCAN+rVV10 is typically 20 to 30% too narrow, by our tests."], "structure": {"cell": {"a": 3.853, "b": 7.893, "c": 9.94, "alpha": 84.09, "beta": 82.65, "gamma": 83.68}, "sites": [["N", "2i", 0.0152, 0.2154, 0.8044], ["H", "2i", 0.0288, 0.6018, 0.0533], ["H", "2i", 0.0793, 0.9075, 0.6972], ["H", "2i", 0.1955, 0.5969, 0.766], ["H", "2i", 0.184, 0.41, 0.3173], ["H", "2i", 0.4068, 0.6062, 0.1332], ["H", "2i", 0.3437, 0.7023, 0.5309], ["Cd", "1a", 0, 0, 0], ["C", "2i", 0.0201, 0.5129, 0.7345], ["C", "2i", 0.1206, 0.6152, 0.1507], ["C", "2i", 0.1922, 0.2409, 0.6866], ["C", "2i", 0.2687, 0.9464, 0.6127], ["C", "2i", 0.3564, 0.1147, 0.5943], ["C", "2i", 0.4128, 0.8327, 0.519], ["O", "2i", 0.2223, 0.4048, 0.6365], ["Cl", "2i", 0.4186, 0.178, 0.1001]], "relaxed_in": "r²SCAN+rVV10", "starting_structure": "a measured one from the Crystallography Open Database"}, "values": {"r²SCAN_gap_without_the_coupling_eV": 2.89, "r²SCAN_gap_with_the_coupling_eV": 2.89, "valence_top_at": "zone-boundary point k = (0.5, 0, 0)", "conduction_bottom_at": "zone-boundary point k = (0, 0, 0.5)", "valence_spin_splitting_meV": 0, "valence_spin_splitting_coefficient_α_eV_Å": 0, "conduction_spin_splitting_meV": 0, "conduction_spin_splitting_coefficient_α_eV_Å": 0}, "ground_state": {"method": "r²SCAN+rVV10", "program": "dft", "energy_above_hull_meV_per_atom": 215, "magnetic_order": "none"}, "notes_on_the_results": {"notes": ["Without the coupling, neither edge is a threefold level that lies clear of the other bands, so no split-off energy is given."]}, "run_times": {"this_property": ["r²SCAN single point, 2 runs (31 atoms): 6 s (36 k-points) and 13 s (144 k-points) on 16 vCPUs (AMD EPYC).", "r²SCAN single point with band energies, 3 runs (31 atoms, 36 k-points): from 7 s (bands at 15 k-points) to 15 s (bands at 129 k-points) on 16 vCPUs (AMD EPYC), summing to 31 s.", "r²SCAN+SOC single point with band energies (31 atoms, 36 k-points, with a search for the band edges over many further k-points): 20 s on 16 vCPUs (AMD EPYC).", "Together these used 19 vCPU-minutes."]}}